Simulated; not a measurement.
{"formula": "Sr11Au4In9", "space_group": "Cmmm", "property": "electric field gradients and quadrupole couplings", "method": {"name": "r²SCAN", "program": "dft", "known_error": "These runs use's own PAW data, which differ from the ground state's."}, "notes": ["The gradients are for atoms at rest. Vzz is the tensor's principal value of largest size. A coupling is the size of eQVzz/h, for the isotope's tabulated quadrupole moment Q (Stone, IAEA, INDC(NDS)-0833, 2021). A site's number counts its element's sites in the structure's order.", "Spin–orbit coupling is left out, which can move the gradients at and beside Au and In. In our tests it moved some heavy elements' by next to nothing, and Bi's in Bi₂Se₃ by over half."], "structure": {"cell": {"a": 15.728, "b": 23.675, "c": 3.944}, "sites": [["Sr", "2a", 0, 0, 0], ["Sr", "4g", 0.3094, 0, 0], ["Sr", "4i", 0, 0.1625, 0], ["Sr", "4i", 0, 0.3753, 0], ["Sr", "8p", 0.2366, 0.1741, 0], ["Au", "8q", 0.1566, 0.3967, 0.5], ["In", "2c", 0.5, 0, 0.5], ["In", "8q", 0.0978, 0.2692, 0.5], ["In", "8q", 0.151, 0.0677, 0.5]], "relaxed_in": "r²SCAN", "starting_structure": "a calculated one from the Alexandria database"}, "values": {"sites": {"Sr1": {"Vzz_1e21_V_per_m2": 3.91, "asymmetry": 0.31, "isotope": "87Sr", "quadrupole_coupling_size_MHz": 28.8, "highest_NQR_line_MHz": 4.77}, "Sr2": {"Vzz_1e21_V_per_m2": 2.09, "asymmetry": 0.22, "isotope": "87Sr", "quadrupole_coupling_size_MHz": 15.4, "highest_NQR_line_MHz": 2.56}, "Sr3": {"Vzz_1e21_V_per_m2": 2.57, "asymmetry": 0.63, "isotope": "87Sr", "quadrupole_coupling_size_MHz": 18.9, "highest_NQR_line_MHz": 3.05}, "Sr4": {"Vzz_1e21_V_per_m2": 1.91, "asymmetry": 0.63, "isotope": "87Sr", "quadrupole_coupling_size_MHz": 14.1, "highest_NQR_line_MHz": 2.27}, "Sr5": {"Vzz_1e21_V_per_m2": 2.22, "asymmetry": 0.68, "isotope": "87Sr", "quadrupole_coupling_size_MHz": 16.3, "highest_NQR_line_MHz": 2.62}, "Au": {"Vzz_1e21_V_per_m2": 38.4, "asymmetry": 0.56, "Vzz_axis": "along c", "isotope": "197Au", "quadrupole_coupling_size_MHz": 509, "highest_NQR_line_MHz": 267}, "In1": {"Vzz_1e21_V_per_m2": 5.8, "asymmetry": 0.02, "isotope": "115In", "quadrupole_coupling_size_MHz": 108, "highest_NQR_line_MHz": 18.1}, "In2": {"Vzz_1e21_V_per_m2": 11.9, "asymmetry": 0.37, "isotope": "115In", "quadrupole_coupling_size_MHz": 221, "highest_NQR_line_MHz": 36.5}, "In3": {"Vzz_1e21_V_per_m2": 9.09, "asymmetry": 0.13, "isotope": "115In", "quadrupole_coupling_size_MHz": 170, "highest_NQR_line_MHz": 28.2}}}, "ground_state": {"method": "r²SCAN", "program": "dft", "energy_above_hull_meV_per_atom": 33, "magnetic_order": "none"}, "notes_on_the_results": {"notes": ["By Löwdin's projections in the DFT code, Au's d orbitals hold 9.66 electrons, and dxy + dx²−y² − (dxz + dyz)/2 − dz² is 0.00, with z along the axis of Vzz. These counts move charge from anions to cations, so they compare only between sites with like neighbours, and to about 0.03 electron. A positive imbalance makes Vzz more positive, but uneven p orbitals, which aren't counted, often outweigh it.", "The gradient at Au is less sure than the known error says. Those of linear gold(I) were 11 to 38% too small, and those of square-planar gold(III) up to 1.9 mm/s off, most of all where the measured one is near zero.", "At Sr1, Sr2, Sr3, Sr4, Sr5, In1, In2 and In3, a coarser mesh of k-points may change the gradient by up to a quarter, or by 0.04 × 10²¹ V/m² where it is small."]}, "run_times": {"this_property": ["r²SCAN single point with electric field gradients (24 atoms, 264 k-points): 67 s on 16 vCPUs (Intel Xeon).", "r²SCAN single point with electric field gradients on a coarser k-mesh as a check (24 atoms, 168 k-points): 71 s on 4 vCPUs (Intel Xeon).", "r²SCAN single point (24 atoms, 168 k-points): 25 s on 16 vCPUs (AMD EPYC).", "Together these used 29 vCPU-minutes."]}}